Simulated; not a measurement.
{"formula": "Sc3ZrCu2", "space_group": "P4/mmm", "property": "phonon-limited electrical resistivity", "method": {"name": "An attempt at harmonic phonons and their coupling to each spin's electrons by linear response in PBEsol, without spin–orbit coupling", "program": "dft", "known_error": "It leaves out magnons and disorder of the spins, and in our tests it gave 0.24 to 0.79 times the measured resistivities of seven magnets that are ordered at 300 K, and Fe's current a polarisation of 21%, against 77% measured in a film (arXiv:2412.20531)."}, "notes": ["It's in PBEsol since we don't run r²SCAN's linear response on magnets."], "caution": "The crystal's structure or ground state is in some doubt; see the notes after the results.", "structure": {"cell": {"a": 3.226, "c": 11.093}, "sites": [["Sc", "1a", 0, 0, 0], ["Sc", "2g", 0, 0, 0.2938], ["Zr", "1d", 0.5, 0.5, 0.5], ["Cu", "2h", 0.5, 0.5, 0.1465]], "relaxed_in": "r²SCAN", "starting_structure": "a calculated one from the Alexandria database"}, "values": {"resistivity_300K_microohm_cm": null}, "ground_state": {"method": "r²SCAN", "program": "dft", "energy_above_hull_meV_per_atom": 31, "magnetic_order": "antiferromagnetic", "kind_of_order_is_decided_in_this_method": false}, "notes_on_the_results": {"notes": ["No value is given. PBEsol loses its moments, so the response would be of another state than the ground state's. Either state may be the real one.", "The remaining notes are on the crystal's structure and ground state.", "The magnetic order is undecided, since the lowest states are too close to rank with confidence. DFT often gives a metal weak moments that the real one lacks, so this one's may not be real."]}, "run_times": {"this_property": ["PBEsol single point, 3 runs (12 atoms): from 15 s (49 k-points, spin-polarised) to 51 s (512 k-points, spin-polarised) on 4 vCPUs (Intel Xeon), summing to 87 s.", "PBEsol relaxation (12 atoms, 243 k-points, 5 steps): 29 s on 4 vCPUs (Intel Xeon).", "Together these used 7.7 vCPU-minutes."]}}